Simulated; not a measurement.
{"formula": "CsPa2O6", "space_group": "Fd-3m", "property": "optical response and colour of a metal", "method": {"name": "r²SCAN", "program": "dft", "known_error": "In our tests on 21 metals, its reflectance near 633 nm missed the measured one by 4 percentage points in the median, but by 19 to 28 in copper, TiN and AuAl₂, and in an earlier test by 38 in VN."}, "notes": ["The spectrum is that of independent particles, without local fields or spin–orbit coupling. The free electrons' damping isn't calculated, but taken as 0.1 eV. The transitions between bands are smeared by 0.1 eV, and their lifetimes, which would smooth peaks and dips, are left out.", "A reflectance is a flat surface's at normal incidence, and the colour is that of its mirror reflection in daylight. They and ε are means over polarisations. The film is free-standing and has that mean ε, and the sunlight is AM1.5G. The sphere is far smaller than the wavelength, and a value for a range is a mean over photon energy.", "These are the figures of the magnetic order that is given, and can change much with that order. The plasma energy and colour can be far off if the moments are false. Correlation, which makes the electrons of a narrow f band heavier, is left out, so the real plasma energies are probably lower. r²SCAN misplaces the f levels of Pa, so the transitions from or to them are unreliable.", "The lowest plasmon is taken as the first energy at which ε₁ rises through zero with an ε₂ under 2, or under 5 if that zero is sharp. The strongest peak of energy loss can lie far higher.", "The remaining notes are on the crystal's structure and ground state.", "Few compounds of Pa have been made, so a missing competing phase is likelier than usual.", "Without a U, r²SCAN can turn an insulating oxide or halide with moments into a metal.", "r²SCAN can give a metal moments that are too large, or that the real one lacks, and can choose the wrong order."], "caution": "The crystal's structure or ground state is in some doubt; see the notes after the results.", "structure": {"origin_choice": 2, "cell": {"a": 11.411}, "sites": [["Cs", "8a", 0.125, 0.125, 0.125], ["Pa", "16d", 0.5, 0.5, 0.5], ["O", "48f", 0.4339, 0.125, 0.125]], "relaxed_in": "r²SCAN", "starting_structure": "a calculated one from the Alexandria database"}, "values": {"unscreened_plasma_energy_of_free_electrons_eV": 0.94, "lowest_plasmon_eV": 1.25, "interband_onset_eV": null, "width_of_clear_window_above_plasmon_eV": 0.0, "reflectance_percent": {"450 nm": 7, "550 nm": 5, "633 nm": 6, "650 nm": 7}, "permittivity_at_633_nm": {"ε1": 1.9, "ε2": 1.2}, "interband_ε2": {"0.5 eV": 15, "0.75 eV": 6.1, "1 eV": 2.6, "1.25 eV": 1.3, "1.5 eV": 0.9, "2 eV": 1.1, "3 eV": 0.24, "5 eV": 2.7}, "colour_CIELAB": {"L*": 27, "a*": 4, "b*": -9, "C*": 9}, "sunlight_absorbed_by_an_opaque_piece_percent": 84, "daylight_through_a_10_nm_film_percent": 93, "absorption_of_a_small_sphere_in_water_um2_per_um3": {"400 to 700 nm": 3.9, "700 to 1350 nm": 13}, "mean_interband_ε2_from_800_to_2500_nm": 4.2}, "ground_state": {"method": "r²SCAN", "program": "dft", "energy_above_hull_meV_per_atom": 123, "magnetic_order": "ferromagnetic", "kind_of_order_is_decided_in_this_method": false}, "notes_on_the_results": {"notes": ["With the transitions between bands, the lowest plasmon lies at 1.25 eV, where the mean ε₁ rises through zero and ε₂, with the free electrons' part, is 1.3.", "Up to 8 eV, the mean ε₂ of the transitions between bands has a local peak of 1.4 at 1.8 eV. It is already over 1 at 0.3 eV, the lowest energy that is looked at, so no onset is given. But it falls under 1 higher up. Counting only energies below 5 eV, it stays there longest from 2.02 eV, and that stretch ends at 4.34 eV. It is over 1 at the plasmon, so no clear window, in which it would stay under 1, opens there.", "Between 0.5 and 5 eV, a small sphere of it in water absorbs with its most prominent peak at 1.01 eV, where its cross-section for each volume is 34 μm² per μm³ and ε is −2.3 + 2.5i. The sphere's plasmon needs ε₁ near −3.5 and a small ε₂.", "The remaining notes are on the crystal's structure and ground state.", "The magnetic order is undecided, since the lowest states are too close to rank with confidence.", "The moments vanish in a run with spin–orbit coupling, so the magnetic order that is given may exist only without it."]}, "run_times": {"this_property": ["r²SCAN single point with independent-particle optics (18 atoms, 6×6×6 k-mesh, 154 empty bands, k·p interpolation between the k-points, spin-polarised): 5.1 min on 16 vCPUs (AMD EPYC)."]}}